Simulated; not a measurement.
{"formula": "MnCrSe4", "space_group": "P2/m", "property": "orbital make-up of the electronic states", "method": {"name": "r²SCAN+rVV10, with Löwdin's projections of the states", "program": "our DFT code", "known_error": "In our tests on 61 crystals, our DFT code and VASP agreed within 0.05 eV on a centre and 1 point on a share nine times in ten, but another choice of orbitals often changes a share by 10 to 60% of itself, and typically moves a centre by 0.1 eV, or by 0.3 for an early metal's d and 0.7 for a metal's p."}, "notes": ["Our DFT code projects the states on free atoms' orbitals, made orthogonal by Löwdin's method, and our own script averages over energy, so counts and shares are approximate.", "A shell's centre is the mean energy of the middle 80% of its filled states, over all its element's atoms, and its marks are the means around their 10% and 90% points. Its count includes its share of the bonds, so a formally empty shell has one too.", "Energies are from the Fermi level, and states are counted down to −12 eV, or −17 for Cr 3d and Se 4p. A shell may have gaps between its marks, so its centre is a mean and needn't be a level. Weight in a distant band can pull a mark far out, and the centre too.", "Densities of states are of both spins, and are converged to about 5%, except beside narrow peaks and in dips. Those at the Fermi level are averaged over about 0.1 eV, so beside a steep edge they take in its tail.", "The rest of the states lies in shells that aren't named, such as most elements' outer s, or in no orbital, as between the atoms. Most metals' empty p shells aren't projected on, so their neighbours' counts and shares take in part of that weight.", "These states are calculated without spin–orbit coupling, which would split Se 4p.", "The remaining notes are on the crystal's structure and ground state.", "Without a U, r²SCAN+rVV10 can turn an insulating sulfide or selenide with moments into a metal, as r²SCAN did GaV₄S₈ in our tests, though most such metals had no gap in HSE06 either.", "r²SCAN+rVV10 can give a metal moments that are too large, or that the real one lacks, and can choose the wrong order."], "values": {"filled_shells": {"Mn 3d": {"electrons_per_atom": 5.3, "centre_eV": -3.31, "lower_mark_eV": -4.7, "upper_mark_eV": -1.8}, "Cr 3d": {"electrons_per_atom": 4.8, "centre_eV": -2.1, "lower_mark_eV": -5.1, "upper_mark_eV": -0.7}, "Se 4p": {"electrons_per_atom": 4.4, "centre_eV": -2.88, "lower_mark_eV": -5.0, "upper_mark_eV": -0.9}}, "states_at_the_fermi_level_per_eV_per_atom": 0.33, "mean_states_per_eV_per_atom_in_ranges_from_the_fermi_level": {"−1.5 to 0 eV": 0.68, "−0.3 to 0 eV": 0.36, "0 to 0.3 eV": 0.3, "0 to 1.5 eV": 0.34}, "shares_at_the_fermi_level_percent": {"Se 4p": 75, "Cr 3d": 17, "Mn 3d": 5, "the rest": 3}, "states_at_the_fermi_level_per_eV_per_atom_of_its_element": {"Mn 3d": 0.09, "Cr 3d": 0.33, "Se 4p": 0.37}}, "structure": {"cell": {"a": 5.651, "b": 3.551, "c": 6.134, "beta": 90.24}, "sites": [["Mn", "1a", 0, 0, 0], ["Cr", "1f", 0, 0.5, 0.5], ["Se", "2m", 0.2512, 0, 0.3331], ["Se", "2n", 0.247, 0.5, 0.8366]], "relaxed_in": "r²SCAN+rVV10", "starting_structure": "a calculated one from the Alexandria database"}, "ground_state": {"method": "r²SCAN+rVV10", "program": "our DFT code", "energy_above_hull_meV_per_atom": 1, "magnetic_order": "ferromagnetic"}, "notes_on_the_results": {"notes": ["Within 1.5 eV of the Fermi level the density of states, per eV and atom and averaged over about 0.1 eV, is highest (0.99) at −1.40 eV. Within 1.5 eV of the Fermi level it is lowest (0.15) at +0.65 eV."]}, "run_times": {"this_property": ["Our DFT code, r²SCAN+rVV10 single point with density of states (6 atoms, 420 k-points, 2,508-point k-mesh for the density of states, spin-polarised): 60 s on 16 vCPUs (AMD EPYC)."]}}